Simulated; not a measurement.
{"subject": "Segregation of S in place of Si to the coincidence interface of Pnma NiSi(010) with two sheets of graphene", "series": ["Guests in place of Si at the coincidence interface of Pnma NiSi(010) with two sheets of graphene, in which the guest changes", "S in place of Si at the interfaces of NiSi (MnP type), in which the other material or the faces that meet changes"], "method": "Plane-wave PAW r²SCAN+rVV10, at a cutoff of 480 eV, with no spin–orbit coupling, zero-point energy or entropy. The periodic cell has 214 sites and one guest for every 1.13 nm² of the interface, 7.5 Å from its images. Its size is fixed, and its second interface, whose atoms are held, is 15.1 Å away across the NiSi. The learned potential PET-MAD proposed forms at the interface from 100 starts. r²SCAN+rVV10 relaxed 8 of those forms, mostly the likeliest to be lowest. The perfect crystal, in a cell of 96 sites, was searched likewise. Throughout, the perfect crystal included, the guest replaces one Si atom. It may prefer another sort of site, which isn't compared here. A guest beside a vacancy wasn't tried, and a large one may lie lower there. Nor was it tried on the sites of the C or inside that, where it may lie lower. Relaxations ran to 0.015 eV/Å, looser than the program's default, on 3 k-points with a Gaussian smearing of 0.25 eV. Each energy is a single point on 24 k-points, at a smearing of 0.15 eV, with a search for lower electronic states, extrapolated to no smearing. In those the program solves a few k-points and interpolates to the rest, which isn't its default, and the search's trials take a coarser mesh. The other cells' meshes are about as dense. The other methods are such single points on r²SCAN+rVV10's lowest structures, scaled to their own volume of NiSi: rev-vdW-DF2 (390 eV, lengths × 1.009) and RPBE+D4 (390 eV, lengths × 0.9953). Neighbours are an element's atoms up to 1.25 times as far as its nearest. A segregation energy is a form's energy less that of the guest's lowest form in the perfect crystal, so a negative one means that the interface binds it. Whether the guest would dissolve or precipitate isn't tested.", "known_errors": "In our tests on 6 cases at interfaces, twice the area moved the lowest segregation energy by 0.04 eV on average (8% of the mean size, and at most 0.11 eV), and the change in the work of separation by 0.07 eV on average (8% of the mean size, and at most 0.18 eV). Harder searches on other potentials found a form over 0.05 eV lower, in the bulk or at the interface, in none of 20 random cases, and on the faces in 4 of 20. None of those tests had a compound wire or SiO2. ", "lab_check": "Too few measurements could be compared to pass or fail our segregation energies at interfaces. Against the only one, a loosely measured enthalpy at Al's interface with Al₂O₃, r²SCAN bound the guest too weakly, by 57% of the measured size.", "clean_interface": {"method": "r²SCAN+rVV10", "surface_cells_of_wire_and_partner": [4, 21], "angle_between_their_shortest_lattice_vectors_deg": 12.6, "wire_strain_percent": 0, "partner_principal_strains_percent": [2.4, 1.0], "wire_thickness_A": 15.1, "partner_thickness_A": 6.9, "wire_atoms_in_a_full_layer": 16, "wire_atoms_added_at_the_interface": 2, "wires_outer_layers": [{"atoms": 18, "spacing_from_the_partners_first_layer_A": 3.51}], "pairs_across_the_interface": {"Ni-C": {"shortest_A": 3.1}, "Si-C": {"shortest_A": 3.19}}, "work_of_separation_J_m2": 0.41, "parted_face": "The faces keep the interface's own arrangement or number of atoms, so they aren't both perfect.", "work_of_adhesion_against_a_perfect_face_J_m2": 0.42, "work_of_parting_one_layer_within_the_wire_J_m2": 3.27, "found_by": "learned potentials' searches over translations and the number of the wire's formula units, with the lowest forms relaxed in r²SCAN+rVV10. The orientation and termination were chosen, and the interface was kept sharp."}, "in_the_perfect_crystal": [{"form": "in place of Si", "r²SCAN+rVV10": {"site_without_the_guest": {"neighbours": "6 Ni at a mean 2.33 Å and 4 Si at a mean 2.90 Å", "Voronoi_volume_A3": 12.3}, "guest_to_neighbours_A": {"Ni": [2.19, 2.32, 2.32, 2.32, 2.35, 2.35], "Si": [2.74, 2.74, 3.16, 3.27, 3.31, 3.31, 3.34, 3.34, 3.36, 3.36]}, "guest_Voronoi_volume_A3": 12.3, "largest_move_of_the_host_A": 0.08, "guest_Bader_charge_e": -0.64}}], "at_the_interface": [{"form": "in place of Si, 1.8 Å from the plane", "such_places_per_nm2": 0.88, "r²SCAN+rVV10": {"site_without_the_guest": {"neighbours": "4 Ni at a mean 2.29 Å and 1 Si at a mean 2.59 Å", "Voronoi_volume_A3": 18.7}, "guest_to_neighbours_A": {"Ni": [2.17, 2.19, 2.43, 2.52], "Si": [2.89, 3.37, 3.39, 3.49, 3.52, 3.57]}, "guest_Voronoi_volume_A3": 19.3, "largest_move_of_the_host_A": 0.19, "guest_Bader_charge_e": -0.61, "segregation_energy_eV": -2.02}}, {"form": "in place of Si, 1.1 Å from the plane", "such_places_per_nm2": 0.88, "r²SCAN+rVV10": {"site_without_the_guest": {"neighbours": "4 Ni at a mean 2.46 Å and 3 Si at a mean 2.59 Å", "Voronoi_volume_A3": 17.1}, "guest_off_that_site_A": 1.19, "guest_to_neighbours_A": {"Si": [2.12], "Ni": [2.16, 2.43]}, "guest_Voronoi_volume_A3": 20.1, "largest_move_of_the_host_A": 0.28, "guest_Bader_charge_e": -1.02, "segregation_energy_eV": -1.97}}, {"form": "in place of Si, 1.8 Å from the plane (the roomiest site)", "such_places_per_nm2": 0.88, "r²SCAN+rVV10": {"site_without_the_guest": {"neighbours": "4 Ni at a mean 2.30 Å and 1 Si at a mean 2.54 Å", "Voronoi_volume_A3": 18.9}, "guest_to_neighbours_A": {"Ni": [2.14, 2.23, 2.39, 2.52], "Si": [2.68, 3.34]}, "guest_Voronoi_volume_A3": 19.4, "largest_move_of_the_host_A": 0.12, "guest_Bader_charge_e": -0.63, "segregation_energy_eV": -1.95}}, {"form": "in place of Si, 1.2 Å from the plane", "such_places_per_nm2": 0.88, "r²SCAN+rVV10": {"site_without_the_guest": {"neighbours": "5 Ni at a mean 2.29 Å and 2 Si at a mean 2.83 Å", "Voronoi_volume_A3": 15.6}, "guest_off_that_site_A": 0.66, "guest_to_neighbours_A": {"Ni": [2.11, 2.13, 2.16], "Si": [2.9, 3.42, 3.56]}, "guest_Voronoi_volume_A3": 17.2, "largest_move_of_the_host_A": 0.29, "guest_Bader_charge_e": -0.62, "segregation_energy_eV": -1.68}}, {"form": "in place of Si, 1.2 Å from the plane", "such_places_per_nm2": 0.88, "r²SCAN+rVV10": {"site_without_the_guest": {"neighbours": "5 Ni at a mean 2.32 Å and 4 Si at a mean 3.02 Å", "Voronoi_volume_A3": 16.0}, "guest_off_that_site_A": 0.67, "guest_to_neighbours_A": {"Ni": [2.14, 2.19, 2.21, 2.63]}, "guest_Voronoi_volume_A3": 17.4, "largest_move_of_the_host_A": 0.23, "guest_Bader_charge_e": -0.64, "segregation_energy_eV": -1.67}}, {"form": "in place of Si, 1.8 Å from the plane", "such_places_per_nm2": 0.88, "r²SCAN+rVV10": {"site_without_the_guest": {"neighbours": "4 Ni at a mean 2.33 Å and 2 Si at a mean 2.53 Å", "Voronoi_volume_A3": 17.3}, "guest_off_that_site_A": 0.32, "guest_to_neighbours_A": {"Ni": [2.15, 2.21, 2.38, 2.43]}, "guest_Voronoi_volume_A3": 18.7, "largest_move_of_the_host_A": 0.35, "guest_Bader_charge_e": -0.62, "segregation_energy_eV": -1.58}}, {"form": "in place of Si, 3.5 Å from the plane (the tightest site)", "such_places_per_nm2": 0.88, "r²SCAN+rVV10": {"site_without_the_guest": {"neighbours": "7 Ni at a mean 2.32 Å and 5 Si at a mean 3.02 Å", "Voronoi_volume_A3": 11.5}, "guest_to_neighbours_A": {"Ni": [2.19, 2.22, 2.24, 2.28, 2.29, 2.36, 2.39], "Si": [2.74, 3.07, 3.2, 3.27, 3.3, 3.31, 3.37, 3.41]}, "guest_Voronoi_volume_A3": 11.3, "largest_move_of_the_host_A": 0.13, "guest_Bader_charge_e": -0.63, "segregation_energy_eV": -0.02}}], "lowest_form": {"segregation_energy_eV": {"r²SCAN+rVV10": -2.02, "rev-vdW-DF2": -1.8, "RPBE+D4": -1.96}, "agreement": "The methods agree on the sign. In r²SCAN+rVV10, rev-vdW-DF2 and RPBE+D4 the interface binds the guest. They span 0.22 eV, or 11% of the largest."}, "cohesion": {"method": "The cell is parted between its two materials by 13 Å of vacuum, with a dipole correction, and relaxed. The change in the work of separation is the guest's energy on the faces less that in its lowest form at the interface (Rice and Wang's measure), so a positive one strengthens it and a negative one embrittles it. This is ideal brittle parting, with no plasticity, and it matters only as far as the guest gathers there. r²SCAN+rVV10 relaxed 6 of the potential's forms on the faces. The two materials stay joined at the cell's second interface.", "lab_check": "This sort missed its lab check, of the sign of a guest's effect on adhesion. With the guest in the lowest form that counted on either face, r²SCAN (in some cases r²SCAN+rVV10) had the right sign in 12 of 13 cases where it lowers a measured adhesion, and in 6 of 11 where it raises one (3 of 11 before we found values on oxides' faces unsound, and stopped counting them). With the guest kept on the wire's face those were 9 of 13 and 9 of 11. Most of the measurements are loose, and a bare face can be far more reactive than a real one.", "with_the_guest_on_the_face_of_the_wire": {"form": "0.7 Å beyond the outermost plane of the face of NiSi, with one Si site left empty 1.6 Å away", "r²SCAN+rVV10": {"site_without_the_guest": {"neighbours": "4 Ni at a mean 2.47 Å and 3 Si at a mean 2.60 Å"}, "guest_off_that_site_A": 1.6, "guest_to_neighbours_A": {"Si": [2.11], "Ni": [2.21]}, "largest_move_of_the_host_A": 0.23, "guest_Bader_charge_e": -1.04, "change_in_work_function_eV": 0.18, "segregation_energy_eV": -2.19}, "change_in_work_of_separation_eV_per_guest": {"r²SCAN+rVV10": -0.17, "rev-vdW-DF2": -0.22, "RPBE+D4": 0.05}, "at_this_coverage": {"r²SCAN+rVV10": {"J_m2": -0.02, "percent_of_the_clean_work": -5.9}}, "agreement": "In r²SCAN+rVV10 and rev-vdW-DF2 it lowers the work of this parting, which may not be the easiest. In RPBE+D4 the value is within 0.05 eV of zero. They span 0.27 eV, or 123% of the largest."}, "with_the_guest_on_the_face_of_the_other_material": "No form there counted, so there's no value, though that parting may be the easier one."}, "structure": {"about": "The lowest form at the interface, relaxed in r²SCAN+rVV10, in Å, from the guest outwards. The interface is normal to z.", "cell": [[5.098, 5.557, 0.0], [-10.196, 11.113, 0.0], [0.399, -1.539, 21.963]], "atoms": "S 0.00 0.00 0.00; Ni 1.58 -1.44 -0.35; Ni -0.89 -1.93 -0.53; Ni 1.46 0.74 -1.80; Ni -1.11 1.38 -1.78; Si -2.03 -0.71 -1.94; Ni 3.23 0.25 0.16; C 0.52 -0.31 3.25; Si 2.48 2.27 -0.28; Si 0.68 -2.68 -1.97; C -0.85 -0.76 3.24; Si 0.57 2.90 -1.85; Si -0.13 0.19 -3.51; C 0.85 1.10 3.24; Si -2.75 2.25 -0.29; Ni -1.01 3.60 -0.42; C -1.90 0.22 3.24; Si 3.17 -0.78 -1.92; Ni -3.57 -1.28 -0.40; C 1.58 -1.29 3.26; C -0.20 2.07 3.24; C -1.58 1.63 3.24; C -1.18 -2.17 3.24; Ni 1.56 -1.33 -3.60; Ni -3.68 0.84 -1.81; Ni -1.02 -2.04 -3.52; C 2.22 1.54 3.23; Si 2.47 -3.47 -0.24; C 1.25 -2.69 3.27; C 2.95 -0.84 3.26; C -0.12 -3.14 3.25; C -3.28 -0.23 3.24; C 3.28 0.57 3.24; Ni -1.03 -4.13 -1.86; Si 2.42 1.96 -3.50; Ni 4.25 -2.02 -0.36; C 0.12 3.48 3.24; Si -2.67 1.98 -3.51; C -2.55 -2.61 3.23; C -2.63 2.60 3.26; C -3.60 -1.64 3.23; Ni -1.01 3.50 -3.59; Ni -3.58 -1.38 -3.54; Ni 1.47 -4.80 -2.06; C 2.31 -3.67 3.30; C -4.33 0.74 3.26; Ni 1.45 0.74 -5.23; C 4.01 -1.81 3.29; Ni -1.10 1.40 -5.23; Si 0.27 -5.52 -0.18; Si -1.97 4.83 -1.99; C -0.93 4.45 3.26; C -4.01 2.15 3.27; Si -1.95 -0.79 -5.20; C -0.45 -4.55 3.26; Si 2.43 -3.54 -3.66; Ni -3.48 4.43 -0.31; C -2.31 4.01 3.28; Si -0.25 5.70 -0.24; Si -4.58 3.04 -1.84; Ni 4.09 -2.04 -3.62; Si 0.57 -2.62 -5.23; C 3.68 -3.22 3.31; Si 0.59 2.91 -5.22; Si 4.95 0.16 -3.58; Ni 3.98 -4.23 -1.93; Si 3.13 -0.76 -5.26; Ni 2.52 -5.66 0.09; C 1.98 -5.08 3.31; Ni -3.63 0.72 -5.22; C 0.61 -5.52 3.30; C 5.38 -1.37 3.32; Ni -3.58 4.17 -3.62; Si 5.67 -2.70 -2.01; C 0.49 -0.27 6.62; C -0.56 0.71 6.63; Ni -6.23 1.45 -2.00; Ni 3.99 1.42 -5.24; C -0.61 5.86 3.28; Si -0.13 5.72 -3.57; C -5.06 3.13 3.30; C 0.17 -1.68 6.62; C -3.36 4.98 3.30; C 1.87 0.18 6.63; Si -0.15 0.14 -6.90; C -1.94 0.26 6.62; C -0.24 2.12 6.63; Si 6.62 -2.18 0.17; C -1.21 -2.12 6.62; C -2.26 -1.15 6.62; C 4.73 -4.20 3.32; C 2.19 1.59 6.63; Si -2.47 6.72 -0.04; C 1.14 2.56 6.63; Ni 1.53 -1.36 -6.92; C 1.22 -2.65 6.64; Ni -6.39 3.39 -0.41; Ni -1.01 -2.05 -6.90; C 2.92 -0.79 6.64; Ni 1.44 -4.83 -5.30; C -4.73 4.54 3.31; Si -1.96 4.76 -5.25; C -2.99 1.23 6.63; Si 2.99 -6.44 -2.03; Si 4.79 -5.63 -0.28; C -1.29 3.09 6.63; C 2.59 -2.20 6.65; Si -4.50 2.89 -5.26; C 3.03 -6.05 3.33; Ni -3.73 6.26 -2.00; Si 2.40 2.00 -6.90; C 6.43 -2.34 3.33; C -2.66 2.64 6.64; Si -2.69 1.98 -6.90; C -1.53 -3.53 6.63; C -6.43 2.68 3.31; C -3.64 -1.59 6.63; C -1.66 6.83 3.31; Ni -1.00 3.49 -6.90; C -3.04 6.39 3.32; Ni 3.99 -4.16 -5.30; C 0.89 -4.06 6.65; C 4.41 -5.61 3.32; C 6.11 -3.75 3.33; Ni -6.12 3.47 -3.65; C 4.29 -0.35 6.66; C -4.36 0.79 6.63; Ni 1.51 -6.95 -3.68; C -0.48 -4.50 6.64; C -0.96 4.50 6.63; Si 2.39 -3.54 -6.93; C -4.69 -0.62 6.63; Ni 1.55 4.18 -6.88; Si 5.67 -2.67 -5.30; C 3.65 -3.18 6.67; Ni 4.08 -2.05 -6.93; C -3.72 3.62 6.65; Si 4.93 0.14 -6.92; Si -5.28 5.66 -3.63; C 1.95 -5.03 6.66; C 2.71 -7.46 3.33; C 5.35 -1.32 6.67; Ni 1.45 0.73 -8.56; Ni -1.09 1.40 -8.56; C 3.32 -4.59 6.67; C -5.42 1.76 6.64; C 5.02 -2.73 6.67; Si -2.73 7.52 -3.63; Ni -1.10 6.95 -5.28; Ni -3.55 4.16 -6.92; Si 3.12 -6.35 -5.29; Si -1.96 -0.79 -8.58; C -2.02 5.47 6.65; Si -0.13 5.67 -6.91; C -5.09 3.17 6.65; Ni -3.66 6.25 -5.30; Si 0.57 -2.64 -8.59; C -3.39 5.03 6.66; Si 0.59 2.92 -8.58; Si 3.12 -0.78 -8.60; Ni -3.64 0.71 -8.56; C 1.62 -6.44 6.67; Ni 3.99 1.41 -8.57; Ni 6.62 -1.38 -6.94; C -1.69 6.88 6.65; C 4.38 -5.56 6.67; C 6.08 -3.71 6.67; Ni -6.11 3.48 -6.93; Ni 1.44 -4.84 -8.56; Si -1.96 4.75 -8.59; Si -4.50 2.89 -8.59; C 5.75 -5.12 6.66; Ni -0.72 -0.14 10.16; Si 1.02 1.31 10.09; Si -0.13 0.14 -10.25; C 2.68 -7.41 6.67; Ni 3.99 -4.16 -8.57; Ni 1.82 -0.81 10.17; Si -5.25 5.66 -6.94; Si -1.53 -2.26 10.09; Ni 1.53 -1.39 -10.25; C 4.05 -6.97 6.66; Ni -1.02 -2.04 -10.25; C 7.45 -3.26 6.67; Si -2.70 7.55 -6.94; Si 5.67 -2.66 -8.60; Ni -3.27 -0.83 10.17; Si 2.42 1.99 -10.25; Si -1.54 3.29 10.10; Si -2.67 1.97 -10.26; Ni -1.01 3.50 -10.25; Si 3.55 -2.26 10.10; Si -4.08 1.29 10.10; Si 1.00 -4.25 10.09; Ni 4.37 -0.14 10.17; Ni -1.09 6.95 -8.56; Si 2.41 -3.57 -10.25; Si 3.13 -6.35 -8.60; Ni 1.54 4.16 -10.24; Ni 4.07 -2.05 -10.25; Ni -3.64 6.26 -8.57; Si 4.96 0.14 -10.26; Ni -0.72 5.40 10.18; Ni -3.56 4.16 -10.24; Ni -3.27 4.73 10.17; Si -0.12 5.68 -10.25; Ni 1.82 -6.38 10.17; Ni 6.62 -1.39 -10.25; Ni -6.11 3.50 -10.25; Ni 4.37 -5.70 10.18; Si 6.10 -4.27 10.11; Si -5.23 5.68 -10.26; Si -2.67 7.53 -10.26; Si 3.55 -7.82 10.11"}, "run_times": ["r²SCAN+rVV10 stresses of the perfect crystal, for its lattice, in the DFT code (8 atoms): 113 s on 16 vCPUs (AMD EPYC).", "relaxations with the learned potential PET-MAD, which propose the guest's sites, 3 runs (96 to 214 atoms): 43 to 996 s each on 16 vCPUs (AMD EPYC, Intel Xeon).", "r²SCAN+rVV10 relaxation, 12 runs (96 to 214 atoms): 72 to 1,010 s each on 8 vCPUs (AMD EPYC, AMD EPYC 9755, Intel Xeon).", "r²SCAN+rVV10 single point, with a search for lower electronic states, in the DFT code, 2 runs (96 atoms): 454 to 674 s each on 8 vCPUs (AMD EPYC, Intel Xeon).", "rev-vdW-DF2 stresses of the perfect crystal, for its lattice, in the DFT code (8 atoms): 86 s on 16 vCPUs (AMD EPYC).", "rev-vdW-DF2 single point, with a search for lower electronic states, in the DFT code, 2 runs (96 atoms): 187 to 314 s each on 8 vCPUs (AMD EPYC).", "RPBE+D4 stresses of the perfect crystal, for its lattice, in the DFT code (8 atoms): 76 s on 16 vCPUs (AMD EPYC).", "RPBE+D4 single point, with a search for lower electronic states, in the DFT code, 2 runs (96 atoms): 195 to 310 s each on 8 vCPUs (AMD EPYC).", "r²SCAN+rVV10 single point, with a search for lower electronic states, in the DFT code, 8 runs (214 atoms): 856 to 2,524 s each on 16 vCPUs (AMD EPYC, Intel Xeon).", "rev-vdW-DF2 single point, with a search for lower electronic states, in the DFT code, 3 runs (214 atoms): 23 to 52 s each on one H100.", "rev-vdW-DF2 single point, with a search for lower electronic states, in the DFT code, 2 runs (214 atoms): 20 to 29 s each on one H200.", "RPBE+D4 single point, with a search for lower electronic states, in the DFT code, 3 runs (214 atoms): 21 to 30 s each on one H100.", "RPBE+D4 single point, with a search for lower electronic states, in the DFT code, 2 runs (214 atoms): 21 to 37 s each on one H200.", "r²SCAN+rVV10 relaxation (214 atoms): 27 s on one H200.", "r²SCAN+rVV10 relaxation, 7 runs (214 atoms): 20 to 41 s each on one H100.", "r²SCAN+rVV10 single point, with a search for lower electronic states, in the DFT code (214 atoms): 59 s on one H200.", "r²SCAN+rVV10 single point, with a search for lower electronic states, in the DFT code, 3 runs (214 atoms): 64 to 70 s each on one H100."]}